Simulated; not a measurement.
{"material": "amorphous SiO₂/largely crystalline HfO₂ with an oxide layer of 75% Al and 25% Ag", "family": "dipole layers between amorphous silica and largely crystalline hafnia", "design": {"dopant": "Al", "codopant": "Ag", "share": 25}, "added_cations_1e14_per_cm2": {"Ag": 1.81, "Al": 5.44}, "method": "Learned potentials made this structure. NEP89 quenched the two films, and PET-MAD relaxed them, and then, with every mass set to 25 u, melted the middle of the stack at 5000 K, held it at 3200 K for 4.5 ps, cooled it to 1400 K in 9 ps and then to 100 K, and relaxed it. r²SCAN at 500 eV (PAW, Γ point, dipole correction) then relaxed it for up to 12 steps, towards 0.12 eV/Å. Atoms tagged 0 stayed where the potentials put them, and those tagged 2 moved as one body. The undoped stacks' and crystalline oxides' values were calculated beforehand in the DFT code, with the same PAW files. A threshold shift is the vacuum step of a blank, which is the same stack with a layer of HfO₂, less this stack's.", "check_against_measurements": "This method missed its check: for six elements, differences between mean shifts were 0.32 V off, where 0.25 was allowed and predicting no change gives 0.44. That supports a large change's direction, and not its size. The other quantities are unchecked. No measured shift was compared for Ag. Measured with Al alone, in other stacks: +40 mV for each 10¹⁴/cm² (Suarez-Segovia et al., IEEE Electron Device Letters), and +0.12 V for 0.56 nm of its oxide (Zheng et al., IEEE Transactions on Electron Devices, 2022).", "limits": "There is no silicon channel, gate metal or fixed charge, and the layer was put at the interface by hand. The potentials have no explicit long-range electrostatics. PET-MAD's energies favour large dipoles more than r²SCAN's do, so it probably exaggerates differences between layers. The slab's free faces can set its gap. The melt's height is fixed by an assumed volume for each oxide, which the added thickness mostly repeats.", "note": "This is one small glass. Its step scatters from glass to glass by 0.6 to 1.2 V, depending on the layer, so only the mean of many is a prediction. A state's shares are as the DFT code divides it among the atoms, and another division would give other shares.", "zero_of_the_shifts": "The blank only adds HfO₂ to HfO₂, which should shift nothing, yet its vacuum step lies 0.26 ± 0.05 V from that of the stack with no layer, for an unknown cause. So the zero of these shifts is unsure by about that much, and those from the blank were mostly more negative than the measured ones.", "threshold_shift_of_all_cells_V": {"mean": -0.353, "standard_error": 0.078, "cells": 125, "mean_from_the_stack_with_no_layer": -0.095}, "r2SCAN": {"vacuum_step_hafnia_less_silica_eV": -0.971, "slab_gap_eV": 3.111, "highest_filled_state_shares": {"O": 0.39, "Si": 0.01, "Hf": 0.01, "Al": 0.01, "Ag": 0.58}, "lowest_empty_state_shares": {"O": 0.45, "Si": 0.07, "Hf": 0.02, "Al": 0.02, "Ag": 0.44}, "threshold_shift_V": -0.319, "largest_force_left_eV_per_angstrom": 0.736, "dopants": {"Ag": {"effective_coordination_number": 2.77, "oxygen_bond_angstrom": 2.308, "share_of_its_oxygens_on_Si": 0.83, "share_of_its_oxygens_on_Hf": 0.17}, "Al": {"effective_coordination_number": 4.24, "oxygen_bond_angstrom": 1.795, "share_of_its_oxygens_on_Si": 0.41, "share_of_its_oxygens_on_Hf": 0.73}}, "Si_O_Si_bridges": 40, "oxygens_on_one_Si": 16, "O_O_bonds": 0}, "structure_from_the_learned_potentials": {"cell_angstrom": [10.5, 10.5, 28.0], "elements": "O O O Si O Si Si Si Si O O O Si O O Si O O Si O Si O O Si O Si O Si O Si O O O O O Si O O Si O Si O O O O O O Si O O O O O O O Si O Si Si Si Si O Si O O O O O Si O O O O Hf O Hf Hf O O O O O O O O O Hf Hf O O O Hf O Hf O O O O Hf O Hf O O O Hf O Hf Hf O O O O Hf Hf Hf O Hf Hf O Hf O O O Hf Hf Hf O O O Hf O Hf O O O O O O O O Hf O O O Al O Ag O Al Al O O O Ag O O Al Al O Al O O", "tags": "101001111001011111000011000010001111110101010010000100011110101101010100221221221222211121211122222122112111212212211112111122121221112121111222111111111111111111", "positions_angstrom": [[2.613, 5.094, 10.093], [8.64, 5.703, 7.366], [2.21, 9.749, 8.983], [5.654, 4.928, 6.556], [6.681, 10.021, 8.666], [5.809, 1.003, 9.027], [0.638, 4.442, 12.483], [2.756, 6.154, 11.347], [1.45, 4.72, 9.015], [6.353, 4.644, 8.003], [8.553, 8.902, 7.248], [1.503, 3.321, 11.619], [1.719, 0.686, 8.347], [10.055, 1.737, 11.452], [8.661, 6.969, 11.048], [8.914, 8.127, 14.254], [4.837, 10.463, 9.836], [8.601, 8.797, 12.792], [2.967, 1.622, 5.778], [2.766, 3.223, 5.467], [8.082, 9.222, 8.745], [2.188, 3.916, 7.836], [7.099, 7.933, 9.188], [0.59, 2.532, 10.524], [8.873, 7.211, 5.219], [7.969, 4.474, 8.213], [9.904, 9.843, 5.207], [2.728, 4.519, 6.42], [9.631, 4.731, 11.972], [0.227, 0.651, 5.748], [0.451, 7.987, 6.588], [4.494, 1.259, 5.284], [6.926, 5.334, 12.123], [6.365, 2.086, 10.042], [8.151, 4.645, 9.812], [2.929, 8.308, 9.217], [1.49, 1.57, 9.634], [7.878, 4.513, 16.198], [8.563, 2.838, 5.825], [1.332, 0.71, 13.888], [8.208, 5.837, 5.795], [6.742, 3.002, 14.384], [2.876, 1.287, 7.372], [4.046, 10.373, 14.221], [8.455, 3.114, 7.439], [5.592, 3.574, 5.691], [1.582, 5.762, 12.459], [9.53, 8.482, 6.034], [0.432, 0.506, 7.364], [6.58, 5.996, 5.748], [1.726, 0.815, 5.086], [2.384, 7.579, 10.604], [4.114, 5.325, 6.682], [0.811, 6.047, 8.375], [7.326, 1.817, 5.41], [8.128, 8.482, 11.286], [6.512, 8.931, 11.306], [2.757, 0.579, 14.804], [5.794, 8.947, 9.796], [1.43, 6.865, 7.123], [6.441, 4.005, 15.589], [1.761, 5.754, 5.972], [8.317, 5.414, 11.266], [0.224, 3.781, 9.526], [8.563, 4.352, 5.139], [4.207, 5.954, 12.051], [5.712, 1.647, 7.523], [4.523, 8.052, 9.411], [5.797, 2.002, 5.952], [8.903, 9.467, 10.12], [2.737, 7.598, 7.753], [9.898, 2.016, 5.444], [8.084, 3.147, 21.101], [9.558, 10.146, 22.485], [3.01, 2.123, 15.177], [9.56, 3.146, 22.486], [1.721, 8.396, 21.382], [9.44, 1.723, 18.852], [0.354, 4.894, 22.853], [2.834, 6.646, 21.098], [0.418, 1.963, 16.646], [5.555, 6.648, 20.904], [8.413, 1.397, 22.914], [3.162, 4.896, 22.912], [8.082, 6.649, 21.102], [3.934, 6.224, 17.149], [4.987, 3.04, 18.842], [2.728, 8.354, 17.315], [0.353, 8.397, 22.856], [6.754, 8.382, 19.226], [5.554, 10.146, 20.904], [5.359, 10.156, 18.748], [4.166, 8.338, 15.887], [10.292, 6.388, 18.729], [0.307, 3.145, 20.898], [5.602, 1.396, 22.861], [2.836, 3.146, 21.097], [8.413, 8.398, 22.914], [4.308, 3.145, 22.488], [6.694, 1.703, 19.165], [6.971, 1.397, 21.389], [3.16, 1.397, 22.911], [4.072, 4.876, 19.176], [1.561, 9.147, 18.765], [6.972, 4.897, 21.388], [6.706, 0.364, 14.026], [5.456, 6.449, 18.769], [10.448, 10.269, 18.905], [0.305, 10.145, 20.899], [2.317, 3.677, 17.46], [0.305, 6.647, 20.899], [8.414, 4.899, 22.913], [7.95, 8.416, 17.457], [6.969, 8.398, 21.391], [1.723, 4.895, 21.382], [1.42, 1.303, 19.328], [1.436, 3.3, 15.697], [5.719, 9.415, 14.926], [9.445, 9.936, 17.148], [4.305, 10.146, 22.489], [9.475, 8.298, 19.06], [5.78, 3.427, 17.007], [1.364, 4.918, 19.352], [8.01, 2.929, 18.02], [1.722, 1.397, 21.382], [9.558, 6.647, 22.485], [0.306, 4.908, 15.929], [5.602, 4.896, 22.858], [2.036, 10.124, 16.042], [4.305, 6.645, 22.488], [5.557, 3.145, 20.904], [10.488, 0.055, 15.565], [6.682, 4.822, 19.213], [4.195, 8.478, 18.68], [3.16, 8.396, 22.91], [4.193, 1.243, 18.639], [0.353, 1.397, 22.853], [6.231, 9.842, 16.977], [9.144, 6.79, 17.094], [9.504, 4.391, 18.511], [0.59, 3.006, 18.714], [2.833, 10.147, 21.098], [8.082, 10.147, 21.101], [5.601, 8.396, 22.863], [2.675, 5.288, 18.098], [8.933, 6.518, 14.298], [6.331, 1.228, 12.074], [10.312, 8.792, 14.732], [9.225, 5.598, 15.767], [5.636, 6.012, 13.143], [1.542, 6.733, 17.733], [0.457, 3.423, 13.767], [5.478, 5.186, 14.887], [5.4, 4.059, 10.566], [9.342, 1.181, 14.235], [6.392, 6.956, 17.037], [7.679, 1.58, 14.794], [5.074, 6.766, 15.81], [7.787, 8.667, 15.331], [0.078, 1.73, 13.123], [5.659, 7.494, 14.106], [8.004, 1.786, 16.487]]}, "structure_after_r2SCAN": {"cell_angstrom": [10.5, 10.5, 28.0], "elements": "O O O Si O Si Si Si Si O O O Si O O Si O O Si O Si O O Si O Si O Si O Si O O O O O Si O O Si O Si O O O O O O Si O O O O O O O Si O Si Si Si Si O Si O O O O O Si O O O O Hf O Hf Hf O O O O O O O O O Hf Hf O O O Hf O Hf O O O O Hf O Hf O O O Hf O Hf Hf O O O O Hf Hf Hf O Hf Hf O Hf O O O Hf Hf Hf O O O Hf O Hf O O O O O O O O Hf O O O Al O Ag O Al Al O O O Ag O O Al Al O Al O O", "tags": "101001111001011111000011000010001111110101010010000100011110101101010100221221221222211121211122222122112111212212211112111122121221112121111222111111111111111111", "positions_angstrom": [[2.544, 5.05, 10.114], [8.64, 5.703, 7.366], [2.236, 9.774, 8.972], [5.654, 4.928, 6.556], [6.681, 10.021, 8.666], [5.878, 1.038, 9.02], [0.556, 4.59, 12.457], [2.716, 6.191, 11.278], [1.419, 4.706, 8.999], [6.353, 4.644, 8.003], [8.553, 8.902, 7.248], [1.314, 3.32, 11.692], [1.719, 0.686, 8.347], [9.857, 1.849, 11.414], [8.754, 7.108, 11.023], [8.993, 8.382, 14.192], [4.903, 10.573, 9.903], [8.8, 9.025, 12.702], [2.967, 1.622, 5.778], [2.766, 3.223, 5.467], [8.082, 9.222, 8.745], [2.188, 3.916, 7.836], [7.108, 7.963, 9.25], [0.476, 2.54, 10.503], [8.873, 7.211, 5.219], [7.969, 4.474, 8.213], [9.904, 9.843, 5.207], [2.728, 4.519, 6.42], [9.575, 4.855, 11.906], [0.227, 0.651, 5.748], [0.451, 7.987, 6.588], [4.494, 1.259, 5.284], [6.899, 5.562, 12.01], [6.555, 2.171, 9.902], [8.147, 4.739, 9.793], [2.942, 8.337, 9.194], [1.414, 1.565, 9.641], [7.639, 4.989, 16.06], [8.563, 2.838, 5.825], [1.269, 0.973, 13.589], [8.208, 5.837, 5.795], [6.677, 3.358, 14.204], [2.876, 1.287, 7.372], [4.074, 10.807, 13.697], [8.455, 3.114, 7.439], [5.592, 3.574, 5.691], [1.561, 5.852, 12.418], [9.53, 8.482, 6.034], [0.432, 0.506, 7.364], [6.58, 5.996, 5.748], [1.726, 0.815, 5.086], [2.341, 7.592, 10.526], [4.114, 5.325, 6.682], [0.811, 6.047, 8.375], [7.326, 1.817, 5.41], [8.224, 8.622, 11.267], [6.596, 9.048, 11.33], [2.772, 0.983, 14.322], [5.812, 9.032, 9.851], [1.43, 6.865, 7.123], [6.286, 4.348, 15.392], [1.761, 5.754, 5.972], [8.305, 5.58, 11.194], [0.179, 3.783, 9.486], [8.563, 4.352, 5.139], [4.179, 6.041, 11.924], [5.712, 1.647, 7.523], [4.534, 8.153, 9.443], [5.797, 2.002, 5.952], [8.957, 9.555, 10.049], [2.737, 7.598, 7.753], [9.898, 2.016, 5.444], [7.728, 3.676, 20.795], [9.202, 10.675, 22.18], [2.938, 2.55, 14.715], [9.203, 3.675, 22.18], [1.364, 8.925, 21.076], [9.088, 2.302, 18.603], [-0.002, 5.423, 22.547], [2.477, 7.175, 20.792], [0.465, 2.336, 16.513], [5.198, 7.177, 20.598], [8.056, 1.926, 22.608], [2.805, 5.425, 22.606], [7.726, 7.178, 20.796], [3.686, 6.732, 16.837], [4.47, 3.604, 18.509], [2.551, 8.913, 16.841], [-0.003, 8.926, 22.55], [6.434, 8.897, 18.923], [5.197, 10.675, 20.599], [5.128, 10.773, 18.396], [4.006, 8.714, 15.446], [10.038, 6.898, 18.468], [-0.049, 3.674, 20.592], [5.246, 1.925, 22.555], [2.48, 3.675, 20.791], [8.057, 8.927, 22.608], [3.951, 3.674, 22.182], [6.307, 2.159, 18.916], [6.615, 1.926, 21.084], [2.804, 1.926, 22.605], [3.767, 5.538, 18.994], [0.944, 10.06, 17.517], [6.616, 5.426, 21.082], [6.772, 0.72, 13.906], [5.188, 6.996, 18.475], [10.016, 10.911, 18.561], [-0.052, 10.674, 20.593], [2.528, 4.142, 17.265], [-0.051, 7.176, 20.593], [8.058, 5.428, 22.607], [7.73, 8.913, 17.165], [6.613, 8.927, 21.085], [1.367, 5.424, 21.076], [1.047, 1.859, 19.063], [1.496, 3.648, 15.6], [5.627, 9.77, 14.573], [8.957, 10.582, 16.84], [3.948, 10.675, 22.183], [9.258, 8.844, 18.761], [5.483, 3.905, 16.788], [1.08, 5.388, 19.007], [7.582, 3.56, 17.931], [1.365, 1.926, 21.076], [9.202, 7.176, 22.179], [0.134, 5.095, 16.293], [5.246, 5.425, 22.552], [2.256, 10.606, 15.628], [3.949, 7.174, 22.182], [5.201, 3.674, 20.598], [10.63, 0.329, 15.595], [6.357, 5.338, 18.907], [3.82, 9.175, 18.304], [2.804, 8.925, 22.604], [3.845, 1.746, 18.253], [-0.003, 1.926, 22.547], [5.982, 10.284, 16.617], [8.914, 7.232, 16.858], [9.109, 4.952, 18.462], [0.194, 3.568, 18.373], [2.476, 10.676, 20.792], [7.726, 10.676, 20.795], [5.245, 8.925, 22.557], [2.427, 5.862, 17.847], [9.119, 6.764, 14.201], [6.58, 1.473, 11.942], [10.34, 9.06, 14.797], [9.122, 5.875, 15.709], [5.588, 6.26, 12.969], [1.369, 7.392, 17.657], [0.325, 3.763, 13.84], [5.318, 5.512, 14.67], [5.495, 4.028, 10.687], [9.338, 1.505, 14.326], [6.151, 7.427, 16.762], [7.657, 1.956, 14.755], [4.902, 7.149, 15.503], [7.698, 8.902, 15.065], [-0.055, 2.0, 13.078], [5.583, 7.792, 13.82], [7.679, 2.426, 16.402]]}, "run_times": ["melt and quench of 2 cells with the learned potential PET-MAD, 64 runs (162 atoms): 2,179 to 6,500 s each on 4 vCPUs (AMD EPYC, Intel Xeon).", "r²SCAN relaxation, 127 runs (162 atoms): 92 to 948 s each on 16 vCPUs (AMD EPYC, Intel Xeon).", "HSE06 single point, 4 runs (162 atoms): 328 to 1,134 s each on 16 vCPUs (AMD EPYC, Intel Xeon)."]}